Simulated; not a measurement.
{"formula": "BaSrPd2P2", "space_group": "P-3m1", "property": "Bader charges", "method": {"name": "r²SCAN, with Bader's analysis of the density", "program": "our DFT code", "known_error": "In our tests on over 100 crystals, our DFT code's and VASP's mean charges of an element differed by 0.01 e in the median, and by about 0.3 e at most, in perchlorates, where our DFT code's match a calculation with all the electrons."}, "notes": ["A Bader charge is not an oxidation state: in a salt it's usually smaller, and in an alloy it also counts how the atoms share the space.", "Our own script averages the atoms' charges, and gives any maximum of the density on a bond between two like atoms of a non-metal or metalloid to those atoms.", "Electrons between the atoms, as in an electride, count as an atom's unless the density has a maximum there."], "values": {"mean_charges_e": {"Ba": 1.31, "Sr": 1.44, "Pd": -0.49, "P": -0.89}, "mean_basin_volumes_Å3": {"Ba": 25.9, "Sr": 18.6, "Pd": 22.9, "P": 24.5}}, "structure": {"cell": {"a": 4.173, "c": 9.236}, "sites": [["Ba", "1a", 0, 0, 0], ["Sr", "1b", 0, 0, 0.5], ["Pd", "2d", "1/3", "2/3", 0.2605], ["P", "2d", "1/3", "2/3", 0.7396]], "relaxed_in": "r²SCAN", "starting_structure": "a calculated one from the Alexandria database"}, "ground_state": {"method": "r²SCAN", "program": "our DFT code", "energy_above_hull_meV_per_atom": 18, "magnetic_order": "none"}, "run_times": {"this_property": ["Our DFT code, r²SCAN single point with Bader charges (6 atoms, 882 k-points): 15 s on 4 vCPUs (AMD EPYC)."]}}